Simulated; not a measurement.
{"formula": "Ru3Sn2S2", "space_group": "R-3m", "property": "Mössbauer parameters", "of": {"nucleus": "119Sn"}, "method": {"name": "r²SCAN", "program": "dft", "known_error": "In our tests its isomer shifts missed 27 measured ones by 0.12 mm/s on average, and its splittings were typically a quarter off, and too large for tin(II)."}, "notes": ["The parameters are for atoms at rest. Velocities are for the γ ray of 23.87 keV. The splitting has the sign of eQVzz, for the excited level's tabulated quadrupole moment Q of −132 mb (Stone, IAEA, INDC(NDS)-0833, 2021). A site's number counts its element's sites in the structure's order.", "The hyperfine field rests on the calculated magnetic order, leaves out its orbital and dipolar parts, and isn't given as a value. At Sb in Pd₂MnSb it was 15% too large (Phys. Rev. C 13, OSTI 7362589).", "The isomer shift is against CaSnO₃ or SnO₂, from the density at the nucleus by a straight line that is fitted to the measured shifts of 27 sites. How well it ranks similar crystals hasn't been tested.", "Spin–orbit coupling is left out, which can move the gradients at and beside Sn. In our tests it moved some heavy elements' by next to nothing, and Bi's in Bi₂Se₃ by over half.", "The gradients are those of the magnetic state, whose order, uneven filling of the orbitals or slight distortion can give a site a gradient or an asymmetry that the structure's symmetry forbids.", "The remaining notes are on the crystal's structure and ground state.", "The magnetic orders were compared without spin–orbit coupling, which is strong on Ru, and can change which is lowest.", "r²SCAN can give a metal moments that are too large, or that the real one lacks, and can choose the wrong order."], "caution": "The crystal's structure or ground state is in some doubt; see the notes after the results.", "structure": {"cell": {"a": 5.633, "c": 13.455}, "sites": [["Ru", "9d", 0.5, 0, 0.5], ["Sn", "3a", 0, 0, 0], ["Sn", "3b", 0, 0, 0.5], ["S", "6c", 0, 0, 0.2886]], "relaxed_in": "r²SCAN", "starting_structure": "a calculated one from the Alexandria database"}, "values": {"sites": {"Sn1": {"isomer_shift_mm_per_s": 1.93, "quadrupole_splitting_mm_per_s": 2.55, "Vzz_1e21_V_per_m2": -30.8, "asymmetry": 0, "Vzz_axis": "along c", "contact_hyperfine_field_T": null}, "Sn2": {"isomer_shift_mm_per_s": 1.9, "quadrupole_splitting_mm_per_s": -2.96, "Vzz_1e21_V_per_m2": 35.7, "asymmetry": 0, "Vzz_axis": "along c (towards a neighbouring S)", "contact_hyperfine_field_T": null}}, "mean_isomer_shift_mm_per_s": 1.91}, "ground_state": {"method": "r²SCAN", "program": "dft", "energy_above_hull_meV_per_atom": 78, "magnetic_order": "antiferromagnetic", "kind_of_order_is_decided_in_this_method": false}, "notes_on_the_results": {"notes": ["At Sn1 the calculation gives a contact hyperfine field of zero.", "At Sn2 the calculation gives a contact hyperfine field of size 19.7 T.", "By Löwdin's projections, Sn1's valence shell holds 1.43 s and 2.34 p electrons, of which the p orbital along the axis of Vzz holds 1.00 electrons, and the two across it 0.67 each on average; Sn2's valence shell holds 1.43 s and 2.44 p electrons, of which the p orbital along the axis of Vzz holds 0.56 electrons, and the two across it 0.94 each on average. These counts move charge from anions to cations, so they compare only between sites with like neighbours, and to about 0.03 electron. In our tests such counts followed large changes of a gradient, but not always those of about 10%. In a few test crystals an s electron was worth about +3.6 mm/s of shift, and a p electron −0.4.", "The remaining notes are on the crystal's structure and ground state.", "The magnetic order is undecided, since the lowest states are too close to rank with confidence."]}, "run_times": {"this_property": ["r²SCAN single point with electric field gradients, 2 runs (14 atoms, spin-polarised): 25 s (392 k-points) and 56 s (864 k-points) on 16 vCPUs.", "r²SCAN single point (14 atoms, 392 k-points, spin-polarised): 35 s on 16 vCPUs (AMD EPYC).", "Together these used 31 vCPU-minutes."]}}